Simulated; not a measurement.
{"formula": "Sc5HfIn2", "space_group": "Pbam", "property": "a calculation that gave no result", "of": {"calculation": "magnetocrystalline anisotropy", "settings": {"functional": "r2SCAN", "self-consistent": false}}, "method": {"name": "magnetocrystalline anisotropy, for the crystal as relaxed in r²SCAN", "program": "dft"}, "notes": ["The remaining notes are on the crystal's structure and ground state.", "r²SCAN can give a metal moments that are too large, or that the real one lacks, and can choose the wrong order."], "structure": {"cell": {"a": 6.38, "b": 12.761, "c": 4.495}, "sites": [["Sc", "2a", 0, 0, 0], ["Sc", "4g", -0.0024, 0.251, 0], ["Sc", "4h", 0.2474, 0.6229, 0.5], ["Hf", "2c", 0, 0.5, 0], ["In", "4h", 0.2506, 0.875, 0.5]], "relaxed_in": "r²SCAN", "starting_structure": "a calculated one from the Alexandria database"}, "ground_state": {"method": "r²SCAN", "program": "dft", "energy_above_hull_meV_per_atom": 63, "magnetic_order": "ferromagnetic"}, "notes_on_the_results": {"notes": ["The anisotropy is not settled, since the spins' response to spin–orbit coupling could not be solved."]}, "run_times": {"this_calculation": ["r²SCAN single point with force-theorem magnetic anisotropy, stopped by an error (16 atoms, 120 k-points, spin-polarised): 89 s on 16 vCPUs (Intel Xeon)."]}}